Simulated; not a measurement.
{"formula": "Ga2Ti2O7", "space_group": "P2_1/c", "property": "effective masses", "method": {"name": "r²SCAN without spin–orbit coupling or phonons, as the bare bands' conductivity masses, averaged over each edge's carriers at 300 K", "program": "The DFT code and BoltzTraP2 26.3.1"}, "notes": ["A carrier's mass is the harmonic mean over directions.", "The distance to the next band is the least at one k-point, among the states within 0.1 eV of the edge.", "Coordinates of k are in the reciprocal axes of the conventional cell.", "The remaining notes are on the crystal's structure and ground state.", "In a wide-gap oxide of Ti, V, Nb, Ta, Mo or W, the gap in r²SCAN is typically 0 to 15% below the measured edge of absorption, by our tests."], "caution": "Some of these results are doubtful; see the notes after them.", "values": {"electron_mass_mₑ": 4.3, "electron_masses_by_direction_mₑ": {"along b": 3.2, "at 11° from the normal to the bc plane": 3.2, "at 11° from c": 12}, "electron_density_of_states_mass_mₑ": 6.9, "effective_density_of_conduction_states_at_300_K_per_cm3": 4.6e+20, "conduction_bottom_at": "near k = (0.2, 0, −0.35)", "distance_to_the_next_conduction_band_eV": 0.04, "hole_mass_mₑ": 1.8, "hole_masses_by_direction_mₑ": {"at 34° from c": 0.94, "along b": 2.0, "at 34° from the normal to the bc plane": 8.5}, "hole_density_of_states_mass_mₑ": 2.4, "effective_density_of_valence_states_at_300_K_per_cm3": 9.1e+19, "valence_top_at": "Γ", "distance_to_the_next_valence_band_eV": 0.17}, "structure": {"cell": {"a": 5.208, "b": 9.813, "c": 5.453, "beta": 98.59}, "sites": [["Ga", "4e", 0.3328, 0.187, 0.6557], ["Ti", "4e", 0.1673, 0.6167, 0.3273], ["O", "2a", 0, 0, 0], ["O", "4e", 0.0962, 0.2239, 0.3457], ["O", "4e", 0.3093, 0.001, 0.647], ["O", "4e", 0.431, 0.7172, 0.5244]], "relaxed_in": "r²SCAN", "starting_structure": "a calculated one from the Alexandria database"}, "ground_state": {"method": "r²SCAN", "program": "dft", "energy_above_hull_meV_per_atom": 97, "magnetic_order": "none"}, "notes_on_the_results": {"on_the_method": {"known_error": "We have no test on bands as narrow as its electrons', whose masses depend strongly on the functional, and whose real carriers often hop as small polarons, while in our tests the holes' masses of nine semiconductors were 13% off HSE06's."}}, "run_times": {"this_property": ["r²SCAN single point with band energies, 5 runs (22 atoms, 40 k-points): from 7 s (bands at 64 k-points) to 45 s (bands at 320 k-points) on 16 vCPUs (AMD EPYC), summing to 2.0 min.", "r²SCAN single point with band energies, 2 runs (22 atoms, 40 k-points): 11 s (bands at 1 k-point) and 15 s (bands at 19 k-points) on 4 vCPUs (AMD EPYC).", "BoltzTraP2, band interpolation and Boltzmann transport (22 atoms, 7 bands, 596 irreducible k-points): 35 s on 4 vCPUs (AMD EPYC).", "Together these used 36 vCPU-minutes."]}}